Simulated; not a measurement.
{"material": "amorphous SiO₂/largely crystalline HfO₂ with an oxide layer of 50% Sc and 50% Te", "family": "dipole layers between amorphous silica and largely crystalline hafnia", "design": {"dopant": "Sc", "codopant": "Te", "share": 50}, "added_cations_1e14_per_cm2": {"Sc": 3.63, "Te": 3.63}, "method": "Learned potentials made this structure. NEP89 quenched the two films, and PET-MAD relaxed them, and then, with every mass set to 25 u, melted the middle of the stack at 5000 K, held it at 3200 K for 4.5 ps, cooled it to 1400 K in 9 ps and then to 100 K, and relaxed it. r²SCAN at 500 eV (PAW, Γ point, dipole correction) then relaxed it for up to 12 steps, towards 0.12 eV/Å. Atoms tagged 0 stayed where the potentials put them, and those tagged 2 moved as one body. The undoped stacks' and crystalline oxides' values were calculated beforehand in the DFT code, with the same PAW files. A threshold shift is the vacuum step of a blank, which is the same stack with a layer of HfO₂, less this stack's.", "check_against_measurements": "This method missed its check: for six elements, differences between mean shifts were 0.32 V off, where 0.25 was allowed and predicting no change gives 0.44. That supports a large change's direction, and not its size. The other quantities are unchecked. Measured with Sc alone, in other stacks: −0.05 V for a whole film of its oxide, with fixed charge taken out (Adachi et al., ECS Transactions 11(4), 157, 2007). No measured shift was compared for Te.", "limits": "There is no silicon channel, gate metal or fixed charge, and the layer was put at the interface by hand. The potentials have no explicit long-range electrostatics. PET-MAD's energies favour large dipoles more than r²SCAN's do, so it probably exaggerates differences between layers. The slab's free faces can set its gap. The melt's height is fixed by an assumed volume for each oxide, which the added thickness mostly repeats.", "note": "This is one small glass. Its step scatters from glass to glass by 0.6 to 1.2 V, depending on the layer, so only the mean of many is a prediction. A state's shares are as the DFT code divides it among the atoms, and another division would give other shares.", "zero_of_the_shifts": "The blank only adds HfO₂ to HfO₂, which should shift nothing, yet its vacuum step lies 0.26 ± 0.05 V from that of the stack with no layer, for an unknown cause. So the zero of these shifts is unsure by about that much, and those from the blank were mostly more negative than the measured ones.", "threshold_shift_of_all_cells_V": {"mean": -0.511, "standard_error": 0.065, "cells": 126, "mean_from_the_stack_with_no_layer": -0.248}, "r2SCAN": {"vacuum_step_hafnia_less_silica_eV": -0.649, "slab_gap_eV": 3.396, "highest_filled_state_shares": {"Si": 0.01, "O": 0.76, "Hf": 0.02, "Te": 0.19, "Sc": 0.03}, "lowest_empty_state_shares": {"Si": 0.04, "O": 0.45, "Hf": 0.01, "Te": 0.48, "Sc": 0.02}, "threshold_shift_V": -1.135, "largest_force_left_eV_per_angstrom": 0.112, "dopants": {"Sc": {"effective_coordination_number": 4.57, "oxygen_bond_angstrom": 2.069, "share_of_its_oxygens_on_Si": 0.29, "share_of_its_oxygens_on_Hf": 0.71}, "Te": {"effective_coordination_number": 3.1, "oxygen_bond_angstrom": 1.904, "share_of_its_oxygens_on_Si": 0.38, "share_of_its_oxygens_on_Hf": 0.38}}, "Si_O_Si_bridges": 41, "oxygens_on_one_Si": 14, "O_O_bonds": 0}, "structure_from_the_learned_potentials": {"cell_angstrom": [10.5, 10.5, 30.0], "elements": "Si Si Si O O Si O Si O O O O O Si O Si O Si O O O Si O O Si O O O O O Si Si Si O Si Si O Si O O O O Si O Si O O O O O Si Si O O O Si Si O O O Si O O Si O O O O O O O O O O Hf O Hf Hf Hf O O Hf O O O O O O Hf Hf O Hf Hf O O Hf Hf O O Hf Hf Hf O O O Hf O Hf O Hf Hf O O O O O Hf O O Hf O O O O O O O O O O Hf O O O O O Hf O O Hf O O O Hf O O Te Te O Sc O O O Te O O O O O O Sc O Te Sc O Sc", "tags": "0111111110000101010111011111001000110011111001111100000000010000100101112111222211211221122121221212212121112212111211221111212112112221212222211111111111111111111111", "positions_angstrom": [[6.223, 4.49, 6.854], [6.182, 4.276, 9.937], [8.387, 2.569, 11.064], [3.203, 7.753, 13.1], [7.684, 7.765, 11.326], [0.666, 5.66, 11.214], [0.953, 4.865, 9.822], [9.107, 7.554, 12.028], [9.637, 6.107, 11.471], [4.187, 0.811, 6.204], [7.568, 8.087, 6.305], [6.368, 3.982, 8.382], [7.666, 4.291, 6.106], [2.874, 9.31, 12.876], [9.73, 7.758, 7.786], [4.61, 6.388, 15.417], [4.166, 2.169, 8.398], [9.401, 7.546, 15.272], [9.373, 4.705, 8.041], [2.74, 1.528, 15.959], [0.738, 2.002, 13.456], [5.421, 0.195, 11.878], [4.89, 8.663, 6.659], [9.162, 7.485, 13.646], [7.481, 0.553, 14.054], [6.776, 5.733, 10.16], [6.339, 9.764, 10.886], [8.856, 2.851, 12.568], [3.679, 10.112, 8.497], [10.27, 10.38, 7.514], [7.339, 10.429, 9.736], [9.988, 9.17, 8.528], [6.169, 7.696, 7.114], [6.127, 0.39, 8.679], [6.469, 7.296, 10.337], [4.288, 6.7, 12.544], [9.416, 6.224, 5.757], [9.2, 7.764, 6.252], [9.54, 3.227, 10.182], [3.334, 5.462, 12.089], [6.415, 0.958, 12.868], [10.153, 8.692, 11.476], [1.101, 8.574, 10.718], [8.571, 9.499, 9.205], [10.389, 3.931, 9.053], [5.104, 7.316, 11.268], [8.164, 1.084, 10.495], [6.957, 3.256, 10.877], [1.518, 7.02, 10.955], [8.871, 0.037, 13.468], [9.216, 4.729, 6.41], [3.746, 9.859, 6.877], [6.428, 7.874, 8.738], [5.076, 3.48, 6.249], [2.205, 9.547, 6.336], [0.645, 10.102, 6.181], [0.906, 2.618, 6.511], [0.977, 9.071, 9.148], [0.717, 1.18, 5.709], [4.642, 4.096, 10.387], [3.995, 2.358, 6.778], [5.842, 6.102, 6.816], [2.51, 2.918, 6.385], [4.596, 0.791, 9.16], [4.553, 1.079, 10.768], [0.59, 2.769, 8.131], [10.373, 3.712, 5.834], [2.183, 9.529, 11.417], [10.183, 8.895, 5.486], [6.837, 10.009, 15.14], [7.933, 7.292, 16.01], [1.924, 9.835, 14.041], [9.792, 4.695, 22.692], [2.783, 8.712, 19.956], [1.48, 5.413, 16.729], [6.354, 2.126, 18.961], [1.043, 0.56, 22.985], [6.292, 8.469, 24.082], [2.788, 3.222, 24.084], [6.292, 9.943, 22.693], [6.478, 7.378, 18.198], [9.795, 1.806, 20.427], [6.292, 1.97, 22.5], [9.079, 5.99, 18.433], [4.02, 3.139, 13.334], [4.54, 1.926, 24.457], [1.042, 1.931, 24.457], [4.505, 0.84, 20.772], [6.234, 0.241, 19.816], [9.792, 3.224, 24.085], [2.793, 9.945, 22.699], [2.712, 6.848, 20.307], [6.289, 3.221, 24.084], [4.991, 10.208, 17.497], [1.042, 7.179, 24.458], [9.795, 8.473, 24.086], [6.413, 8.848, 16.753], [2.792, 1.973, 22.499], [9.832, 9.07, 15.691], [4.542, 0.559, 22.984], [4.54, 5.807, 22.978], [7.447, 5.734, 17.385], [6.295, 7.219, 22.495], [4.58, 6.208, 20.751], [8.038, 1.926, 24.456], [9.534, 10.184, 17.402], [7.638, 10.016, 17.976], [1.639, 10.033, 19.181], [8.043, 7.176, 24.451], [1.041, 5.812, 22.982], [6.44, 6.94, 20.252], [1.038, 4.373, 24.511], [7.725, 1.974, 14.85], [0.948, 4.575, 12.442], [1.069, 0.609, 20.858], [4.54, 4.367, 24.506], [1.169, 2.386, 17.249], [0.872, 3.21, 20.43], [9.798, 1.975, 22.501], [2.793, 8.471, 24.084], [6.318, 4.99, 19.035], [3.116, 5.713, 15.44], [10.489, 9.1, 18.685], [8.014, 0.709, 20.787], [8.04, 4.368, 24.507], [8.088, 5.934, 20.886], [9.794, 9.945, 22.698], [10.25, 1.29, 18.526], [8.621, 3.418, 20.174], [6.291, 4.692, 22.692], [2.779, 2.328, 20.445], [7.831, 3.877, 16.715], [4.543, 7.174, 24.451], [2.791, 7.222, 22.498], [9.803, 7.225, 22.498], [2.724, 6.128, 18.391], [8.041, 5.807, 22.98], [0.421, 4.181, 17.996], [2.789, 4.695, 22.696], [8.042, 0.557, 22.984], [4.544, 9.616, 24.509], [8.041, 9.617, 24.51], [1.044, 9.621, 24.514], [9.898, 4.978, 19.884], [1.264, 3.742, 15.488], [4.176, 3.63, 20.01], [3.319, 3.614, 11.688], [7.005, 2.193, 16.655], [5.422, 5.449, 16.484], [3.559, 3.346, 15.362], [0.024, 6.482, 15.781], [4.776, 7.927, 15.893], [2.943, 3.763, 17.3], [10.278, 3.547, 13.73], [2.389, 1.43, 18.679], [10.441, 1.123, 16.11], [4.328, 10.017, 12.825], [6.188, 8.856, 20.248], [5.165, 6.265, 13.852], [0.972, 5.977, 20.784], [6.453, 3.442, 20.339], [5.29, 2.662, 16.092], [3.553, 10.275, 16.108], [4.308, 4.781, 18.316], [2.177, 9.642, 17.184], [0.128, 0.213, 14.322]]}, "structure_after_r2SCAN": {"cell_angstrom": [10.5, 10.5, 30.0], "elements": "Si Si Si O O Si O Si O O O O O Si O Si O Si O O O Si O O Si O O O O O Si Si Si O Si Si O Si O O O O Si O Si O O O O O Si Si O O O Si Si O O O Si O O Si O O O O O O O O O O Hf O Hf Hf Hf O O Hf O O O O O O Hf Hf O Hf Hf O O Hf Hf O O Hf Hf Hf O O O Hf O Hf O Hf Hf O O O O O Hf O O Hf O O O O O O O O O O Hf O O O O O Hf O O Hf O O O Hf O O Te Te O Sc O O O Te O O O O O O Sc O Te Sc O Sc", "tags": "0111111110000101010111011111001000110011111001111100000000010000100101112111222211211221122121221212212121112212111211221111212112112221212222211111111111111111111111", "positions_angstrom": [[6.223, 4.49, 6.854], [6.175, 4.264, 9.938], [8.402, 2.593, 11.07], [3.191, 7.785, 13.035], [7.688, 7.777, 11.275], [0.688, 5.712, 11.158], [0.966, 4.882, 9.785], [9.121, 7.595, 11.954], [9.657, 6.162, 11.375], [4.187, 0.811, 6.204], [7.568, 8.087, 6.305], [6.368, 3.982, 8.382], [7.666, 4.291, 6.106], [2.924, 9.356, 12.84], [9.73, 7.758, 7.786], [4.679, 6.544, 15.287], [4.166, 2.169, 8.398], [9.454, 7.709, 15.164], [9.373, 4.705, 8.041], [2.834, 1.756, 15.822], [0.809, 2.124, 13.337], [5.463, 0.236, 11.863], [4.89, 8.663, 6.659], [9.177, 7.556, 13.56], [7.559, 0.698, 13.958], [6.74, 5.728, 10.183], [6.388, 9.804, 10.896], [8.908, 2.936, 12.542], [3.679, 10.112, 8.497], [10.27, 10.38, 7.514], [7.36, 10.458, 9.731], [9.988, 9.17, 8.528], [6.169, 7.696, 7.114], [6.127, 0.39, 8.679], [6.466, 7.297, 10.31], [4.294, 6.758, 12.461], [9.416, 6.224, 5.757], [9.2, 7.764, 6.252], [9.543, 3.246, 10.174], [3.381, 5.494, 12.01], [6.44, 1.068, 12.808], [10.174, 8.738, 11.434], [1.131, 8.61, 10.707], [8.571, 9.499, 9.205], [10.389, 3.931, 9.053], [5.077, 7.396, 11.18], [8.203, 1.115, 10.461], [6.958, 3.254, 10.876], [1.556, 7.059, 10.911], [8.93, 0.176, 13.336], [9.216, 4.729, 6.41], [3.746, 9.859, 6.877], [6.428, 7.874, 8.738], [5.076, 3.48, 6.249], [2.205, 9.547, 6.336], [0.645, 10.102, 6.181], [0.906, 2.618, 6.511], [0.977, 9.071, 9.148], [0.717, 1.18, 5.709], [4.627, 4.061, 10.338], [3.995, 2.358, 6.778], [5.842, 6.102, 6.816], [2.51, 2.918, 6.385], [4.596, 0.791, 9.16], [4.553, 1.082, 10.76], [0.59, 2.769, 8.131], [10.373, 3.712, 5.834], [2.209, 9.583, 11.39], [10.183, 8.895, 5.486], [6.942, 10.155, 15.05], [7.993, 7.46, 15.894], [2.013, 9.941, 14.002], [9.874, 4.95, 22.486], [2.84, 8.982, 19.794], [1.563, 5.629, 16.598], [6.425, 2.327, 18.751], [1.126, 0.815, 22.779], [6.374, 8.724, 23.876], [2.87, 3.477, 23.879], [6.374, 10.198, 22.487], [6.526, 7.526, 18.038], [9.878, 2.049, 20.236], [6.374, 2.225, 22.294], [9.164, 6.182, 18.236], [4.12, 3.217, 13.279], [4.622, 2.181, 24.252], [1.124, 2.186, 24.252], [4.584, 1.082, 20.577], [6.31, 0.438, 19.642], [9.874, 3.479, 23.879], [2.876, 10.2, 22.493], [2.774, 7.121, 20.125], [6.371, 3.476, 23.878], [5.062, 10.408, 17.379], [1.124, 7.434, 24.252], [9.877, 8.728, 23.88], [6.455, 9.018, 16.646], [2.874, 2.228, 22.293], [9.888, 9.24, 15.543], [4.624, 0.814, 22.778], [4.622, 6.062, 22.772], [7.522, 5.891, 17.234], [6.377, 7.474, 22.29], [4.629, 6.435, 20.524], [8.12, 2.181, 24.25], [9.571, 10.392, 17.234], [7.701, 10.17, 17.863], [1.702, 10.27, 18.968], [8.125, 7.431, 24.245], [1.123, 6.067, 22.776], [6.507, 7.152, 20.081], [1.12, 4.628, 24.305], [7.794, 2.122, 14.735], [0.976, 4.68, 12.414], [1.156, 0.851, 20.657], [4.623, 4.622, 24.3], [1.239, 2.598, 17.08], [0.942, 3.445, 20.239], [9.88, 2.23, 22.295], [2.875, 8.726, 23.878], [6.405, 5.184, 18.898], [3.187, 5.879, 15.291], [10.57, 9.312, 18.469], [8.091, 0.949, 20.59], [8.122, 4.623, 24.301], [8.191, 6.18, 20.688], [9.876, 10.2, 22.492], [10.321, 1.483, 18.344], [8.692, 3.644, 19.972], [6.373, 4.948, 22.486], [2.855, 2.553, 20.254], [7.902, 4.04, 16.575], [4.626, 7.429, 24.245], [2.873, 7.477, 22.292], [9.885, 7.48, 22.293], [2.788, 6.377, 18.217], [8.123, 6.062, 22.774], [0.498, 4.388, 17.824], [2.871, 4.95, 22.49], [8.124, 0.812, 22.779], [4.626, 9.871, 24.303], [8.123, 9.872, 24.304], [1.126, 9.876, 24.309], [9.965, 5.218, 19.726], [1.358, 3.925, 15.34], [4.28, 3.838, 19.877], [3.348, 3.643, 11.675], [7.123, 2.344, 16.551], [5.469, 5.573, 16.341], [3.72, 3.566, 15.305], [0.104, 6.677, 15.656], [4.862, 8.078, 15.747], [3.022, 3.993, 17.189], [10.346, 3.643, 13.695], [2.464, 1.659, 18.492], [10.515, 1.302, 15.933], [4.401, 10.012, 12.805], [6.2, 9.06, 20.025], [5.238, 6.372, 13.731], [1.05, 6.227, 20.586], [6.537, 3.612, 20.18], [5.398, 2.738, 16.0], [3.668, 10.536, 15.961], [4.384, 5.029, 18.23], [2.303, 9.868, 17.006], [0.2, 0.333, 14.186]]}, "run_times": ["melt and quench of 2 cells with the learned potential PET-MAD, 64 runs (166 atoms): 2,055 to 4,814 s each on 4 vCPUs (AMD EPYC, Intel Xeon).", "r²SCAN relaxation, 128 runs (166 atoms): 116 to 928 s each on 16 vCPUs (AMD EPYC, Intel Xeon).", "HSE06 single point, 4 runs (166 atoms): 445 to 542 s each on 16 vCPUs (AMD EPYC)."]}